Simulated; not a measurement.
{"formula": "TlCdTeCl", "space_group": "P3m1", "property": "Bader charges", "method": {"name": "r²SCAN+rVV10, with Bader's analysis of the density", "program": "our DFT code", "known_error": "In our tests on over 100 crystals, our DFT code's and VASP's mean charges of an element differed by 0.01 e in the median, and by about 0.3 e at most, in perchlorates, where our DFT code's match a calculation with all the electrons."}, "notes": ["A Bader charge is not an oxidation state: in a salt it's usually smaller, and in an alloy it also counts how the atoms share the space.", "Our own script averages the atoms' charges, and gives any maximum of the density on a bond between two like atoms of a non-metal or metalloid to those atoms.", "The values leave out spin–orbit coupling.", "The remaining notes are on the crystal's structure and ground state.", "Without spin–orbit coupling, the gap in r²SCAN+rVV10 of a halide of Tl or Pb is typically about 10% too narrow.", "With spin–orbit coupling a gap in r²SCAN+rVV10 is usually too narrow, so it needn't be nearer the real one than the gap without."], "values": {"mean_charges_e": {"Tl": 0.65, "Cd": 0.72, "Te": -0.69, "Cl": -0.68}, "mean_basin_volumes_Å3": {"Tl": 32.5, "Cd": 23.6, "Te": 43.8, "Cl": 35.0}}, "structure": {"cell": {"a": 4.585, "c": 7.486}, "sites": [["Tl", "1a", 0, 0, 0], ["Cd", "1b", "1/3", "2/3", 0.4475], ["Te", "1c", "2/3", "1/3", 0.318], ["Cl", "1b", "1/3", "2/3", 0.7881]], "relaxed_in": "r²SCAN+rVV10", "starting_structure": "a calculated one from the Alexandria database"}, "ground_state": {"method": "r²SCAN+rVV10", "program": "our DFT code", "energy_above_hull_meV_per_atom": 63, "magnetic_order": "none"}, "run_times": {"this_property": ["Our DFT code, r²SCAN+rVV10 single point with Bader charges (4 atoms, 320 k-points): 18 s on 4 vCPUs (Intel Xeon)."]}}